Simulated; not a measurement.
{"formula": "Ag3SiS4", "space_group": "Pmn2_1", "property": "Bader charges", "method": {"name": "r²SCAN, with Bader's analysis of the density", "program": "our DFT code", "known_error": "In our tests on over 100 crystals, our DFT code's and VASP's mean charges of an element differed by 0.01 e in the median, and by about 0.3 e at most, in perchlorates, where our DFT code's match a calculation with all the electrons."}, "notes": ["A Bader charge is not an oxidation state: in a salt it's usually smaller, and in an alloy it also counts how the atoms share the space.", "Our own script averages the atoms' charges, and gives any maximum of the density on a bond between two like atoms of a non-metal or metalloid to those atoms.", "Electrons between the atoms, as in an electride, count as an atom's unless the density has a maximum there."], "structure": {"cell": {"a": 7.649, "b": 6.711, "c": 6.722}, "sites": [["Ag", "2a", 0, 0.1237, 0], ["Ag", "4b", 0.2547, 0.3211, 0.4964], ["Si", "2a", 0, 0.8209, 0.5249], ["S", "2a", 0, 0.1216, 0.629], ["S", "2a", 0, 0.8122, 0.2098], ["S", "4b", 0.2321, 0.6776, 0.6266]], "relaxed_in": "r²SCAN", "starting_structure": "a calculated one from the Alexandria database"}, "values": {"mean_charges_e": {"Ag": 0.49, "Si": 2.68, "S": -1.04}, "mean_basin_volumes_Å3": {"Ag": 21.1, "Si": 5.8, "S": 25.8}}, "ground_state": {"method": "r²SCAN", "program": "our DFT code", "energy_above_hull_meV_per_atom": 32, "magnetic_order": "none"}, "run_times": {"this_property": ["Our DFT code, r²SCAN single point with Bader charges (16 atoms, 256 k-points): 29 s on 16 vCPUs (AMD EPYC)."]}}